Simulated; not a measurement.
{"formula": "Ba2MgBiSb", "space_group": "Cmc2_1", "property": "spin–orbit splittings at the band edges", "method": {"name": "r²SCAN with spin–orbit coupling", "program": "dft", "known_error": "In our tests on 11 semiconductors with no atom heavier than tellurium, r²SCAN's split-off energies were typically 5% under the measured ones (in Carrier and Wei, arXiv:cond-mat/0403409), while its gaps are usually too narrow, and its spin splittings have had only one test against measurement (Sakano et al., arXiv:1205.3005)."}, "notes": ["The bands, and so the gap, were made self-consistent with spin–orbit coupling, with no atom moved.", "Coordinates of k are in the reciprocal axes of the conventional cell.", "The remaining notes are on the crystal's structure and ground state.", "The ground state's two gaps alone don't show whether spin–orbit coupling has inverted the bands.", "Without spin–orbit coupling, the gap in r²SCAN+rVV10 of a compound of Pb, Bi or Po can be far wider than the real one, as it is in PbTe and Bi₂Te₃.", "With spin–orbit coupling a gap in r²SCAN+rVV10 is usually too narrow, unless the bands are inverted, so it needn't be nearer the real one than the gap without."], "caution": "Some of these results are doubtful; see the notes after them.", "values": {"r²SCAN_gap_without_the_coupling_eV": 1.02, "r²SCAN_gap_with_the_coupling_eV": 0.71, "valence_top_at": "Γ", "conduction_bottom_at": "zone-boundary point k = (0, 1, 0)", "valence_spin_splitting_meV": 0, "valence_spin_splitting_coefficient_α_eV_Å": 0.13, "conduction_spin_splitting_meV": 0, "conduction_spin_splitting_coefficient_α_eV_Å": 0.19}, "structure": {"cell": {"a": 4.957, "b": 18.597, "c": 8.423}, "sites": [["Ba", "4a", 0, 0.033, 0], ["Ba", "4a", 0, 0.2022, 0.3171], ["Mg", "4a", 0, 0.4085, 0.145], ["Bi", "4a", 0, 0.1693, 0.7258], ["Sb", "4a", 0, 0.44, 0.7946]], "relaxed_in": "r²SCAN+rVV10", "starting_structure": "a calculated one from the Open Quantum Materials Database"}, "ground_state": {"method": "r²SCAN+rVV10", "program": "dft", "energy_above_hull_meV_per_atom": 5, "magnetic_order": "none"}, "notes_on_the_results": {"notes": ["In so narrow a gap the coupling may have inverted the bands, which this calculation doesn't check.", "Without the coupling, the valence edge at Γ has three levels within 68 meV. With it, the second pair of levels there lies 69 meV lower than the first, and the third 540 meV lower. The closest fit to one threefold level has a split-off energy of 502 meV. That doesn't count as a value, since without the coupling another level lies 521 meV lower, and the coupling here may be strong enough to mingle the two.", "Without the coupling, the conduction edge isn't a threefold level that lies clear of the other bands, so it gets no split-off energy.", "Spins at the valence edge: the band's two branches lie within 1 meV of each other. Near Γ they part by 2αk, with a linear coefficient α of 0.13 eV Å along [0 1 0], 0.06 along [1 0 0], and next to nothing at right angles to both. The spins turn the opposite way to k as k goes round the point, in Dresselhaus's pattern. Their component along any one axis makes up at most 81% of their squared length, with each direction of k weighted by its splitting squared. Rashba's pattern makes up 11% of the spins' squared length, with the same weights.", "Spins at the conduction edge: the band's two branches lie within 1 meV of each other. Near the zone-boundary point k = (0, 1, 0) they part by 2αk, with a linear coefficient α of 0.19 eV Å along [1 0 0] and next to nothing across it. The spins keep mostly to one axis, along [0 1 0]. Their component along it makes up 99% of their squared length, with each direction of k weighted by its splitting squared. Rashba's pattern makes up 58% of the spins' squared length, with the same weights."]}, "run_times": {"this_property": ["r²SCAN single point, 2 runs (10 atoms): 15 s (24 k-points) and 37 s (144 k-points) on 4 vCPUs (AMD EPYC).", "r²SCAN single point with band energies, 2 runs (10 atoms, 24 k-points): 18 s (bands at 9 k-points) and 37 s (bands at 47 k-points) on 4 vCPUs (AMD EPYC).", "r²SCAN+SOC single point with band energies (10 atoms, 24 k-points, with a search for the band edges over many further k-points): 68 s on 16 vCPUs (AMD EPYC).", "Together these used 25 vCPU-minutes."]}}